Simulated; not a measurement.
{"formula": "CeZnB5O10", "space_group": "P2_1/c", "property": "orbital make-up of the electronic states", "method": {"name": "r²SCAN+U (U = 1 eV on Ce), with Löwdin's projections of the states", "program": "dft", "known_error": "We haven't tested it with a U on an f shell, and without a U another choice of orbitals often changes a share by 10 to 60% of itself, and typically moves a centre by 0.1 eV, or by 0.3 for an early metal's d and 0.7 for a metal's p."}, "notes": ["The DFT code projects the states on free atoms' orbitals, made orthogonal by Löwdin's method, and our own script averages over energy, so counts and shares are approximate.", "A shell's centre is the mean energy of the middle 80% of its filled states, over all its element's atoms, and its marks are the means around their 10% and 90% points. Its count includes its share of the bonds, so a formally empty shell has one too.", "In our tests against measurement (in arXiv:1505.05245 and arXiv:2007.11150), r²SCAN put the d states of Zn and Cd 1.6 to 3.2 eV too high.", "Energies are from the valence-band top, and states are counted down to −12 eV, or −17 for Zn 3d. A shell may have gaps between its marks, so its centre is a mean and needn't be a level. Weight in a distant band can pull a mark far out, and the centre too.", "The U lowers the filled states of the shell that it acts on and raises the empty ones, so these figures depend on its size.", "The shares of the highest filled and the lowest empty state are means over any states that are degenerate with them. Those within 0.3 eV can differ, since a flatter band nearby can outweigh that state.", "The rest of the states lies in shells that aren't named, such as most elements' outer s, or in no orbital, as between the atoms. Most metals' empty p shells aren't projected on, so their neighbours' counts and shares take in part of that weight.", "The d shell of Ce is wide enough to take in part of the neighbours' states, so its weight in the filled states can be too high.", "These states are calculated without spin–orbit coupling, which would split Ce 4f.", "The remaining notes are on the crystal's structure and ground state.", "In our tests on UO₂, CeO₂ and CeF₃, the gap in r²SCAN+U was about 1 to 3 eV too narrow (against the measured gaps in Chen and Kaltsoyannis, J. Phys. Chem. C 126, 11426, 2022; Lukens et al., Chemical Science, 2023; and Itoh et al., Journal of Luminescence, 2009).", "r²SCAN+U can choose the wrong magnetic order, or give one to a crystal that really has none."], "caution": "Some of these results are doubtful; see the notes after them.", "structure": {"cell": {"a": 8.764, "b": 7.61, "c": 12.615, "beta": 131.31}, "sites": [["Ce", "4e", 0.0538, 0.1847, 0.2371], ["Zn", "4e", 0.4872, 0.5874, 0.8779], ["B", "4e", 0.095, 0.6728, 0.6097], ["B", "4e", 0.156, 0.5961, 0.0049], ["B", "4e", 0.2694, 0.0337, 0.0522], ["B", "4e", 0.3543, 0.5821, 0.2661], ["B", "4e", 0.4876, 0.1852, 0.9155], ["O", "4e", 0.0292, 0.7219, 0.9895], ["O", "4e", 0.0851, 0.1073, 0.9151], ["O", "4e", 0.118, 0.5411, 0.8882], ["O", "4e", 0.2125, 0.718, 0.2387], ["O", "4e", 0.23, 0.5237, 0.6443], ["O", "4e", 0.3188, 0.6258, 0.5089], ["O", "4e", 0.3203, 0.5374, 0.1365], ["O", "4e", 0.3259, 0.0818, 0.8122], ["O", "4e", 0.4365, 0.1529, 0.4324], ["O", "4e", 0.4413, 0.1536, 0.1281]], "relaxed_in": "r²SCAN+U (U = 1 eV on Ce)", "starting_structure": "a measured one from the Crystallography Open Database"}, "values": {"filled_shells": {"Ce 5d": {"electrons_per_atom": 1.1, "centre_eV": -5.45, "lower_mark_eV": -8.5, "upper_mark_eV": -3.5}, "Ce 4f": {"electrons_per_atom": 1.2, "centre_eV": -0.28, "lower_mark_eV": -3.7, "upper_mark_eV": 0.0}, "Zn 3d": {"electrons_per_atom": 10.0, "centre_eV": -6.57, "lower_mark_eV": -7.7, "upper_mark_eV": -4.8}, "B 2p": {"electrons_per_atom": 1.1, "centre_eV": -7.77, "lower_mark_eV": -10.0, "upper_mark_eV": -4.9}, "O 2p": {"electrons_per_atom": 4.9, "centre_eV": -5.6, "lower_mark_eV": -9.7, "upper_mark_eV": -3.1}}, "shares_within_0.3_eV_of_the_valence_band_top_percent": {"Ce 4f": 98, "O 2p": 1}, "shares_within_0.3_eV_of_the_conduction_band_bottom_percent": {"Ce 4f": 98, "O 2p": 1, "Ce 5d": 1}, "shares_of_the_highest_filled_state_percent": {"Ce 4f": 98, "O 2p": 2}, "shares_of_the_lowest_empty_state_percent": {"Ce 4f": 98, "Ce 5d": 1, "B 2p": 1, "O 2p": 1, "the rest": 1}, "other_spins_edge_below_the_valence_band_top_eV": 2.58, "other_spins_edge_above_the_conduction_band_bottom_eV": 0.85, "top_and_bottom_have_opposite_spins": false}, "ground_state": {"method": "r²SCAN+U", "program": "dft", "energy_above_hull_meV_per_atom": 0, "magnetic_order": "ferromagnetic", "kind_of_order_is_decided_in_this_method": false}, "notes_on_the_results": {"notes": ["What a shell has below the lowest energy that is counted, as in the 2s bands of N, O and F, is left out, so its count can be short. That limit may run through a band here, so the marks and centres of B 2p may depend on it.", "The remaining notes are on the crystal's structure and ground state.", "The magnetic order is undecided, since the lowest states are too close to rank with confidence.", "The electrons with a U may settle in several states, and this is the lowest that a search found in this cell."]}, "run_times": {"this_property": ["r²SCAN+U single point with density of states (68 atoms, 36 k-points, 336-point k-mesh for the density of states, spin-polarised): 10 min on 16 vCPUs (AMD EPYC)."]}}